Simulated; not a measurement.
{"formula": "MnPt6In", "space_group": "P4/mmm", "property": "relaxed structure and formation energy", "method": {"name": "r²SCAN", "program": "our DFT code", "known_error": "On magnetic metals in our tests, it missed measured formation enthalpies by 0.08 eV per atom and volumes by 2% on average. Its competing phases and elements may have used any of our builds. Put on one zero, their energies agreed within 0.13 meV per atom in nine of ten, but about one magnetic run in fifty ended in another state."}, "notes": ["A learned potential took the relaxation's first steps, and DFT finished it. No distortion of lower symmetry was looked for, except any that an order of spins or orbitals brings, so the crystal may be unstable against one.", "The values with spin–orbit coupling rest on a further run, with no atom moved and the spins started along c. All the others leave it out. In our tests on six compounds, our DFT code and VASP differed by 0.01 eV per atom on average in the coupling's effect on the formation energy.", "The hull is built from a list of measured and predicted phases of these elements, in the same method. Most of those were relaxed by a learned potential and then loosely by DFT, which in a few left the potential's cell as it was.", "In our tests the cohesive energies of 22 transition metals missed by 0.4 eV per atom on average, and a compound carries its elements' errors in proportion.", "The states at the Fermi level are averaged over about 0.1 eV.", "A label such as Pt1 counts that element's sites, in the structure's order.", "The formation energy is relative to antiferromagnetic δ-Mn (lower in r²SCAN than its usual form), fcc Pt and tetragonal In.", "Our list of phases has no other structure of this formula, so none was compared.", "r²SCAN can give a metal moments that are too large, or that the real one lacks, and can choose the wrong order."], "values": {"formation_energy_eV_per_atom": -0.469, "energy_above_hull_meV_per_atom": 5, "cohesive_energy_eV_per_atom": 5.43, "band_gap_eV": 0.0, "states_at_fermi_level_per_eV_per_atom": 0.79, "unenhanced_sommerfeld_coefficient_mJ_per_K2_per_mol_of_atoms": 1.86, "density_g_per_cm3": 17.87, "volume_Å3_per_atom": 15.57, "magnetic_order": "ferromagnetic", "kind_of_order_is_decided_in_this_method": true, "net_moment_μB_per_formula_unit": 4.69, "formation_energy_with_spin_orbit_eV_per_atom": -0.44, "band_gap_with_spin_orbit_eV": 0.0, "states_at_fermi_level_with_spin_orbit_per_eV_per_atom": 0.79, "dimensions_of_bonding": 3, "is_polar": false, "nearest_neighbours_Å": {"Mn–Pt": 2.76, "Pt–Pt": 2.76, "Pt–In": 2.8}, "neighbours": {"Mn": "12 Pt (8 at 2.76 and 4 at 2.80 Å) [cuboctahedron]", "Pt1": "8 Pt at 2.76 Å and 4 Mn at 2.80 Å [cuboctahedron]", "Pt2": "4 In at 2.80 Å and 8 Pt at 2.85 Å [cuboctahedron]", "Pt3": "2 Mn at 2.76 Å, 8 Pt (2 at 2.76, 4 at 2.80 and 2 at 2.85 Å) and 2 In at 2.85 Å [cuboctahedron]", "In": "12 Pt (4 at 2.80 and 8 at 2.85 Å) [cuboctahedron]"}, "shortest_distances_of_other_pairs_Å": {"Mn–In": 3.96, "Mn–Mn": 3.96, "In–In": 3.96}, "lowest_mixture_of_other_formulas": [{"formula": "Pt3In", "space_group": "Pm-3m", "share_of_atoms": 0.5, "formation_energy_eV_per_atom": -0.433, "structure_is_from": "the Materials Project"}, {"formula": "MnPt3", "space_group": "Pm-3m", "share_of_atoms": 0.5, "formation_energy_eV_per_atom": -0.515, "structure_is_from": "the Materials Project"}], "energy_above_that_mixture_meV_per_atom": 5}, "structure": {"cell": {"a": 3.965, "c": 7.922}, "sites": [["Mn", "1a", 0, 0, 0], ["Pt", "1c", 0.5, 0.5, 0], ["Pt", "1d", 0.5, 0.5, 0.5], ["Pt", "4i", 0, 0.5, 0.2416], ["In", "1b", 0, 0, 0.5]], "relaxed_in": "r²SCAN", "before_relaxation": {"source": "a calculated one from the Alexandria database", "space_group": "P4/mmm", "cell": {"a": 3.994, "c": 7.97}, "sites": [["Mn", "1a", 0, 0, 0], ["Pt", "1c", 0.5, 0.5, 0], ["Pt", "1d", 0.5, 0.5, 0.5], ["Pt", "4i", 0, 0.5, 0.24], ["In", "1b", 0, 0, 0.5]]}}, "notes_on_the_results": {"notes": ["The relaxed crystal is itself among the listed phases, one from Alexandria."]}, "run_times": {"relaxation_and_ground_state": ["The learned potential PET-OMat, first guess at the structure, which DFT may not use (8 atoms): 7 s on 4 vCPUs (Intel Xeon).", "Our DFT code, r²SCAN single point, 7 runs (spin-polarised): from 10 s (8 atoms, 64 k-points) to 30 s (16 atoms, 192 k-points, light settings) on 4 vCPUs (AMD EPYC), summing to 2.1 min.", "Our DFT code, r²SCAN single point, 7 runs (spin-polarised): from 9 s (16 atoms, 200 k-points, light settings) to 71 s (32 atoms, 196 k-points) on 16 vCPUs (AMD EPYC), summing to 2.8 min.", "Our DFT code, r²SCAN relaxation, 4 runs (spin-polarised): from 10 s (8 atoms, 294 k-points, 5 steps) to 1.7 min (32 atoms, 196 k-points, 4 steps) on 16 vCPUs (AMD EPYC), summing to 3.0 min.", "Our DFT code, r²SCAN single point with band energies (8 atoms, 810 k-points, bands at 178 k-points, spin-polarised): 16 s on 16 vCPUs (AMD EPYC).", "Our DFT code, r²SCAN single point with density of states (8 atoms, 144 k-points, 1,152-point k-mesh for the density of states, spin-polarised): 12 s on 16 vCPUs (AMD EPYC).", "Our DFT code, r²SCAN+SOC single point with density of states (8 atoms, 144 k-points, 1,152-point k-mesh for the density of states): 28 s on 16 vCPUs (AMD EPYC).", "Together these used 2.0 vCPU-hours."]}}